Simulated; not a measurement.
{"fragment": "CCHCHC(CH)CHC", "formula": "C7H4", "face": "Ru(0001)", "about": "Part of a network of reactions for the thermal atomic layer deposition of Ru on itself. The slab was cut from the crystal at rev-vdW-DF2's lattice (a = 2.711, c = 4.276 Å), and is 6.4 Å thick, with its lowest 50% of atoms held. In rev-vdW-DF2's tests of this slab with Cl, CO and an adatom, a finer k-mesh than the energies' moved an energy of adsorption by up to 0.01 eV (0.5%), a wider cell (where the site was the same) by 0.01 eV (0.6%), and more held layers by 0.07 eV (3.3%), where the percentages are of those energies' mean size.", "method": "Plane-wave PAW DFT. rev-vdW-DF2 made the structures and vibrations, from starts that learned potentials proposed, and r²SCAN+rVV10, optB88-vdW and RPBE are single points on those structures. optB88-vdW is close kin to rev-vdW-DF2, so their agreement shows little, and RPBE has no dispersion, so it binds large fragments too weakly. A star marks what is adsorbed. Each fragment is alone in its cell on a clean face, where a film that grows is crowded and rough. Energies are electronic, with no zero-point energy unless they say so. The slab is Ru64, with its lowest 32 atoms held, in a cell of 1.02 nm² by 25 Å, with a dipole correction. Its k-mesh is 2×2 shifted for structures and 3×3 shifted for energies, which are extrapolated from a Gaussian smearing of 0.2 eV. Each energy had a search for lower electronic states. rev-vdW-DF2's also tested for a magnet, and the other methods have spin only where it found one. Free molecules and solids were relaxed in rev-vdW-DF2 too, in cells and meshes of their own, and each method has one cutoff for them and the slab. Atoms count as bonded within 1.22 times the sum of their covalent radii plus 0.1 Å, and hollows of different stacking aren't told apart. Wavenumbers are with the slab held still, so by the reduced mass the stretch of a bond to one of its atoms is too low, by up to about half where that atom is much the lighter.", "search": "The learned potential PET-MAD relaxed 64 starts, which were made by docking it at random sites. It then tried 32 changes to the lowest. Another learned potential relaxed 96 more starts. DFT relaxed 3 of the proposed structures.", "known_errors": ["Against 9 binding energies of H, O and small molecules on Ru, Rh and Ir, derived from measurements, the mean absolute error was 0.33 eV (29% of the mean size) in rev-vdW-DF2, 0.49 (43%) in r²SCAN+rVV10, 0.33 (29%) in optB88-vdW and 0.29 (25%) in RPBE. In rev-vdW-DF2, all of them were too strong. RPBE's error is mostly that of NH₃ and two alkanes, which it binds too weakly or not at all. In rev-vdW-DF2, 7 differences between them of over 0.2 eV (0.61 on average) were 25% off, and 100% had the right sign. So rev-vdW-DF2 missed our pass mark (0.2 eV and 25%, with differences under 50% off and 85% right in sign). Trends between faces are barely tested. No measured case had a halogen, a precursor or a large ligand, or was on Mo or a compound.", "A random 75 early fragments were searched again, about three times as hard and from another seed. In rev-vdW-DF2 that found a state over 0.1 eV lower (3% of a mean formation energy) in 6 of them, by at most 0.8 eV. The larger ones among them had had about 50 to 65 starts on PET-MAD, where later ones have 112."], "first_starts_that_became_something_else_on_PET-MAD": {"cyclo[C(CH)CHCCCHCH]*": 4, "cyclo[CCH(C(CH)(CHC))CH]*": 3, "CHCC(CH)CHCHC*": 2, "cyclo[C(CHC)CHCCHCH]*": 1, "others": 2}, "formation_energy_eV": {"reaction": "7 CH4(g) → CCHCHC(CH)CHC* + 12 H2(g)", "rev-vdW-DF2": 6.12, "r²SCAN+rVV10": 6.86, "optB88-vdW": 6.45, "RPBE": 8.8, "range": "2.68 eV, 38% of their mean size (0.74 eV without RPBE)", "signs": "agree"}, "in_rev-vdW-DF2": {"bonded": "C to 3 Ru (×3); C to 1 Ru (×4)", "bonds_to_the_slab_Å": {"C1–Ru(s)": [2.01, 2.03, 2.09], "C2–Ru(s)": [2.23], "C4–Ru(s)": [2.25], "C6–Ru(s)": [2.21], "C7–Ru(s)": [2.06, 2.13, 2.29], "C9–Ru(s)": [2.21], "C11–Ru(s)": [1.99, 2.04, 2.09]}, "own_bonds_Å": {"C1–C2": 1.43, "C2–C4": 1.5, "C4–C6": 1.44, "C6–C7": 1.49, "C6–C9": 1.47, "C9–C11": 1.43}, "bader_charge_e": -1.49, "bader_charges_e": {"C1": -0.51, "C2": -0.09, "C4": -0.1, "C6": -0.04, "C7": -0.41, "C9": -0.09, "C11": -0.48}, "work_function_eV": {"clean": 5.3, "with_it": 4.71}, "d_band_centre_of_the_bonded_atoms_when_clean_eV": -1.46, "largest_move_of_a_slab_atom_Å": 0.15, "wavenumbers_cm-1": "195 266 299 349 370 422 444 450 485 500 510 523 573 585 646 692 719 761 804 851 979 1025 1104 1127 1132 1241 1260 1290 1349 2687 3009 3015 3057", "poses_and_their_eV_above_it_on_the_structures_mesh": [["C to 3 Ru (×3); C to 1 Ru (×4)", 0.0], ["C to 3 Ru (×3); C to 1 Ru (×2)", 0.02], ["C to 3 Ru (×2); C to 1 Ru (×4); C to 2 Ru", 0.12]], "structure_Å": "C1 0.00 0.00 1.29; C2 -0.41 1.09 2.12; H3 0.27 1.56 2.85; C4 -1.89 1.27 2.24; H5 -2.47 0.42 2.62; C6 -2.57 2.54 2.13; C7 -3.93 2.50 1.55; H8 -4.73 1.95 2.12; C9 -1.94 3.87 2.11; H10 -1.17 4.14 2.83; C11 -2.67 4.80 1.31; Ru(s) -1.39 -0.79 0.05; Ru(s) 1.45 -0.74 0.11; Ru(s) 0.05 1.65 0.01; Ru(s) -2.64 1.57 0.14; Ru(s) -5.40 1.60 0.04; Ru(s) -4.10 3.97 0.12; Ru(s) -1.27 3.95 0.01; Ru(s) -2.66 6.38 0.10"}, "run_times": ["a search for a fragment's poses with the learned potential PET-MAD (75 atoms): 227 s on 16 vCPUs (AMD EPYC).", "relaxations with a learned potential, and not DFT (75 atoms): 16 s on one shared H100.", "rev-vdW-DF2 relaxation of a slab, 4 runs (64 to 75 atoms): 29 to 94 s each on 16 vCPUs (AMD EPYC).", "rev-vdW-DF2 single point on a slab, with a search for lower electronic states, 4 runs (64 to 75 atoms): 18 to 319 s each on 16 vCPUs (AMD EPYC).", "r²SCAN+rVV10 single point on a slab, with a search for lower electronic states, 2 runs (64 to 75 atoms): 115 to 141 s each on 16 vCPUs (AMD EPYC).", "optB88-vdW single point on a slab, with a search for lower electronic states, 2 runs (64 to 75 atoms): 35 to 49 s each on 16 vCPUs (AMD EPYC).", "RPBE single point on a slab, with a search for lower electronic states, 2 runs (64 to 75 atoms): 31 to 39 s each on 16 vCPUs (AMD EPYC).", "rev-vdW-DF2 force constants of an adsorbate by finite differences in the DFT code, 2 runs (75 atoms): 326 to 504 s each on 16 vCPUs (AMD EPYC)."]}